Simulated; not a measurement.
{"series": "A metal's adatom takes a ligand from the terrace and desorbs (the metal and its face: W on W(110); the element that it takes: F; its other ligands, which are O atoms: 0; the atoms of that element on the cell's terrace: 9)", "what_changes": "the atoms of that element that it already has", "about": "These values are gathered from the members' own records, and the series may have further members that aren't given here. A pair of members is compared in the methods that have both. The methods disagree on it if two put it in opposite orders, each by more than any stated margin, and it's otherwise too close to tell if one is within that margin. Signs are counted likewise. A percentage is null where the mean size is within the margin. Agreement between methods doesn't show that they're right.", "quantities": [{"quantity": "the barrier to the ligand's uptake, from the lowest earlier minimum, in eV", "methods_and_checks": ["Plane-wave PAW DFT on slabs in the DFT code, with no zero-point terms. A learned potential proposed the structures, r²SCAN+rVV10 converged them, and any other method is a single point on those. This sort of step hasn't been checked against measurements. In a related check of 14 measured bonds of H, O, Cl and I atoms to metals, r²SCAN+rVV10 overbound by a mean 12% (28% in the four with a halogen), where RPBE erred by 5%. RPBE has no dispersion term, so can put a state that dispersion binds, as it does a large adsorbed molecule, far too high. The methods' agreement is therefore also counted without it. Each member's path starts from just one arrangement. So a difference of several tenths of an eV, or as much as a barrier itself, may only reflect the side from which the ligand comes, or a missed path."], "members": [{"member": "3", "note": "Its own record lists a doubt. It counts from a form of the surface 0.13 eV below the prepared one.", "r²SCAN+rVV10": 0.97, "rev-vdW-DF2": 0.91, "RPBE": 0.98}, {"member": "4", "note": "Its own record lists a doubt. It counts from a form of the surface 0.33 eV below the prepared one.", "r²SCAN+rVV10": 0.88, "rev-vdW-DF2": 0.9, "RPBE": 0.92}, {"member": "5", "note": "The barrier counts from before a move of 1.3 Å to the path's start, whose own saddle wasn't located. Its path ends 0.19 eV above the lowest adsorbed product found. ", "r²SCAN+rVV10": 1.61, "rev-vdW-DF2": 1.54, "RPBE": 1.67}], "agreement": {"margin": 0.03, "all methods but RPBE": {"on_each_member's_sign": {"agree": 3, "disagree": 0}, "on_each_pair's_order": {"agree": 2, "disagree": 0, "too_close_to_tell": 1}}, "all methods": {"on_each_member's_sign": {"agree": 3, "disagree": 0}, "on_each_pair's_order": {"agree": 2, "disagree": 0, "too_close_to_tell": 1}}, "rev-vdW-DF2 against r²SCAN+rVV10": {"on_each_member's_sign": {"agree": 3, "disagree": 0}, "on_each_pair's_order": {"agree": 2, "disagree": 0, "too_close_to_tell": 1}, "mean_difference": -0.0367, "mean_absolute_difference_as_percent_of_the_mean_size": 4.3, "mean_absolute_difference_in_changes_between_members_as_percent_of_their_mean_size": 12.3}, "RPBE against r²SCAN+rVV10": {"on_each_member's_sign": {"agree": 3, "disagree": 0}, "on_each_pair's_order": {"agree": 3, "disagree": 0}, "mean_difference": 0.0367, "mean_absolute_difference_as_percent_of_the_mean_size": 3.2, "mean_absolute_difference_in_changes_between_members_as_percent_of_their_mean_size": 6.8}}}, {"quantity": "the reaction energy of the ligand's uptake, to the lowest adsorbed product found, in eV", "methods_and_checks": ["Plane-wave PAW DFT on slabs in the DFT code, with no zero-point terms. A learned potential proposed the structures, r²SCAN+rVV10 converged them, and any other method is a single point on those. This sort of step hasn't been checked against measurements. In a related check of 14 measured bonds of H, O, Cl and I atoms to metals, r²SCAN+rVV10 overbound by a mean 12% (28% in the four with a halogen), where RPBE erred by 5%. RPBE has no dispersion term, so can put a state that dispersion binds, as it does a large adsorbed molecule, far too high. The methods' agreement is therefore also counted without it."], "members": [{"member": "3", "note": "Its own record lists a doubt. It counts from a form of the surface 0.13 eV below the prepared one.", "r²SCAN+rVV10": 0.08, "rev-vdW-DF2": 0.1, "RPBE": 0.1}, {"member": "4", "note": "Its own record lists a doubt. It counts from a form of the surface 0.33 eV below the prepared one.", "r²SCAN+rVV10": 0.59, "rev-vdW-DF2": 0.64, "RPBE": 0.62}, {"member": "5", "r²SCAN+rVV10": 1.34, "rev-vdW-DF2": 1.3, "RPBE": 1.45}], "agreement": {"margin": 0.03, "all methods but RPBE": {"on_each_member's_sign": {"agree": 3, "disagree": 0}, "on_each_pair's_order": {"agree": 3, "disagree": 0}}, "all methods": {"on_each_member's_sign": {"agree": 3, "disagree": 0}, "on_each_pair's_order": {"agree": 3, "disagree": 0}}, "rev-vdW-DF2 against r²SCAN+rVV10": {"on_each_member's_sign": {"agree": 3, "disagree": 0}, "on_each_pair's_order": {"agree": 3, "disagree": 0}, "mean_difference": 0.01, "mean_absolute_difference_as_percent_of_the_mean_size": 5.5, "mean_absolute_difference_in_changes_between_members_as_percent_of_their_mean_size": 7.1}, "RPBE against r²SCAN+rVV10": {"on_each_member's_sign": {"agree": 3, "disagree": 0}, "on_each_pair's_order": {"agree": 3, "disagree": 0}, "mean_difference": 0.0533, "mean_absolute_difference_as_percent_of_the_mean_size": 8.0, "mean_absolute_difference_in_changes_between_members_as_percent_of_their_mean_size": 7.1}}}, {"quantity": "the desorption energy of the lowest adsorbed product found, in eV", "methods_and_checks": ["Plane-wave PAW DFT on slabs in the DFT code, with no zero-point terms. A learned potential proposed the structures, r²SCAN+rVV10 converged them, and any other method is a single point on those. This sort of step hasn't been checked against measurements. In a related check of 14 measured bonds of H, O, Cl and I atoms to metals, r²SCAN+rVV10 overbound by a mean 12% (28% in the four with a halogen), where RPBE erred by 5%. RPBE has no dispersion term, so can put a state that dispersion binds, as it does a large adsorbed molecule, far too high. The methods' agreement is therefore also counted without it."], "members": [{"member": "3", "note": "Its own record lists a doubt.", "r²SCAN+rVV10": 5.0, "rev-vdW-DF2": 4.04, "RPBE": 2.67}, {"member": "4", "note": "Its own record lists a doubt.", "r²SCAN+rVV10": 4.38, "rev-vdW-DF2": 3.43, "RPBE": 1.72}, {"member": "5", "r²SCAN+rVV10": 2.22, "rev-vdW-DF2": 1.25, "RPBE": -0.69}], "agreement": {"margin": 0.03, "all methods but RPBE": {"on_each_member's_sign": {"agree": 3, "disagree": 0}, "on_each_pair's_order": {"agree": 3, "disagree": 0}}, "all methods": {"on_each_member's_sign": {"agree": 2, "disagree": 1}, "on_each_pair's_order": {"agree": 3, "disagree": 0}}, "rev-vdW-DF2 against r²SCAN+rVV10": {"on_each_member's_sign": {"agree": 3, "disagree": 0}, "on_each_pair's_order": {"agree": 3, "disagree": 0}, "mean_difference": -0.96, "mean_absolute_difference_as_percent_of_the_mean_size": 24.8, "mean_absolute_difference_in_changes_between_members_as_percent_of_their_mean_size": 0.7}, "RPBE against r²SCAN+rVV10": {"on_each_member's_sign": {"agree": 2, "disagree": 1}, "on_each_pair's_order": {"agree": 3, "disagree": 0}, "mean_difference": -2.63, "mean_absolute_difference_as_percent_of_the_mean_size": 68.1, "mean_absolute_difference_in_changes_between_members_as_percent_of_their_mean_size": 20.9}}}, {"quantity": "the reaction energy, to the product in the gas, in eV", "methods_and_checks": ["Plane-wave PAW DFT on slabs in the DFT code, with no zero-point terms. A learned potential proposed the structures, r²SCAN+rVV10 converged them, and any other method is a single point on those. This sort of step hasn't been checked against measurements. In a related check of 14 measured bonds of H, O, Cl and I atoms to metals, r²SCAN+rVV10 overbound by a mean 12% (28% in the four with a halogen), where RPBE erred by 5%. RPBE has no dispersion term, so can put a state that dispersion binds, as it does a large adsorbed molecule, far too high. The methods' agreement is therefore also counted without it."], "members": [{"member": "3", "note": "Its own record lists a doubt. It counts from a form of the surface 0.13 eV below the prepared one.", "r²SCAN+rVV10": 5.08, "rev-vdW-DF2": 4.14, "RPBE": 2.76}, {"member": "4", "note": "Its own record lists a doubt. It counts from a form of the surface 0.33 eV below the prepared one.", "r²SCAN+rVV10": 4.97, "rev-vdW-DF2": 4.07, "RPBE": 2.34}, {"member": "5", "r²SCAN+rVV10": 3.55, "rev-vdW-DF2": 2.55, "RPBE": 0.76}], "agreement": {"margin": 0.03, "all methods but RPBE": {"on_each_member's_sign": {"agree": 3, "disagree": 0}, "on_each_pair's_order": {"agree": 3, "disagree": 0}}, "all methods": {"on_each_member's_sign": {"agree": 3, "disagree": 0}, "on_each_pair's_order": {"agree": 3, "disagree": 0}}, "rev-vdW-DF2 against r²SCAN+rVV10": {"on_each_member's_sign": {"agree": 3, "disagree": 0}, "on_each_pair's_order": {"agree": 3, "disagree": 0}, "mean_difference": -0.947, "mean_absolute_difference_as_percent_of_the_mean_size": 20.9, "mean_absolute_difference_in_changes_between_members_as_percent_of_their_mean_size": 6.5}, "RPBE against r²SCAN+rVV10": {"on_each_member's_sign": {"agree": 3, "disagree": 0}, "on_each_pair's_order": {"agree": 3, "disagree": 0}, "mean_difference": -2.58, "mean_absolute_difference_as_percent_of_the_mean_size": 56.9, "mean_absolute_difference_in_changes_between_members_as_percent_of_their_mean_size": 30.7}}}]}